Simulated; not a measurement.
{"formula": "LuNiBi", "space_group": "F-43m", "property": "Seebeck coefficient against doping and temperature", "of": {"carriers": "electrons"}, "method": {"name": "Boltzmann equation at a constant relaxation time, on r²SCAN's bands with spin–orbit coupling", "program": "The DFT code and BoltzTraP2 26.3.1", "known_error": "In our tests on six undoped semimetals at 300 K, it had the wrong sign in four, and missed the measured coefficients by 9 to 177 μV/K. In later tests with the DFT code on ScAs and WSi₂, whose bands overlap by over 1 eV, it had the right signs, and missed their small coefficients by up to 7 μV/K. In our tests on 18 doped crystals with gaps under 1 eV in r²SCAN, it missed 76 measured coefficients by 24 μV/K in the median, and nine in ten by under 100."}, "notes": ["BoltzTraP2 interpolated the bands from 208 k-points that symmetry leaves distinct, and misses further points near the edges by about 2 meV.", "Each mass is that of one parabolic band with as many electrons and the same conductivity or Seebeck coefficient. Those are of the electrons alone, and count the undoped crystal's own among them.", "While one sign of carrier conducts, the coefficient depends on how the relaxation time changes with energy, and not on its length. The second set of values has scattering in proportion to the density of states, which in doped crystals missed measurements by more, nearly always falling short, and sometimes had the wrong sign.", "Doping only moves the Fermi level in the static crystal's bands, which is crude at 10²¹ per cm³. Phonon drag and polarons are left out, and whether the crystal can be so doped or so heated isn't calculated.", "The remaining notes are on the crystal's structure and ground state.", "Without spin–orbit coupling, the gap in r²SCAN of a compound of Pb, Bi or Po can be far wider than the real one, as it is in PbTe and Bi₂Te₃."], "caution": "Some of these results are doubtful; see the notes after them.", "structure": {"cell": {"a": 6.352}, "sites": [["Lu", "4a", 0, 0, 0], ["Ni", "4c", 0.25, 0.25, 0.25], ["Bi", "4b", 0.5, 0.5, 0.5]], "relaxed_in": "r²SCAN", "starting_structure": "a calculated one from the Materials Project"}, "values": {"net_doping_per_cm3": [1e+18, 1e+19, 1e+20, 1e+21], "seebeck_coefficient_microvolt_per_K": {"300 K": [-60, -342, -214, -57], "600 K": [-13, -64, -239, -105], "900 K": [-20, -36, -161, -140]}, "seebeck_coefficient_with_scattering_by_density_of_states_microvolt_per_K": {"300 K": [232, -73, -190, -43], "600 K": [144, 133, -85, -82], "900 K": [105, 102, 34, -104]}, "conductivity_over_relaxation_time_1e18_per_ohm_m_s": {"300 K": [0.26, 0.49, 4.5, 48], "600 K": [2.5, 2.5, 5.2, 48], "900 K": [6.8, 6.8, 8.1, 48]}, "undoped_seebeck_coefficient_microvolt_per_K": {"300 K": 18, "600 K": -8, "900 K": -18}, "undoped_seebeck_coefficient_with_scattering_by_density_of_states_microvolt_per_K": {"300 K": 246, "600 K": 145, "900 K": 106}, "undoped_conductivity_over_relaxation_time_1e18_per_ohm_m_s": {"300 K": 0.26, "600 K": 2.5, "900 K": 6.8}, "undoped_carriers_of_each_sign_per_cm3": {"300 K": 2.3e+18, "600 K": 2.2e+19, "900 K": 6.1e+19}, "fermi_level_above_the_conduction_band_bottom_eV": {"300 K": [-0.1, -0.06, 0.0, 0.16], "600 K": [-0.13, -0.12, -0.04, 0.15], "900 K": [-0.15, -0.15, -0.09, 0.13]}, "conductivity_mass_in_electron_masses": {"300 K": [0.65, 0.65, 0.63, 0.58], "600 K": [0.61, 0.61, 0.6, 0.58], "900 K": [0.6, 0.6, 0.59, 0.59]}, "seebeck_mass_in_electron_masses": {"300 K": [2.5, 2.5, 2.3, 1.9], "600 K": [2.1, 2.1, 2.1, 1.9], "900 K": [2.0, 2.0, 2.0, 1.9]}, "highest_power_factor_over_relaxation_time_1e10_W_per_m_K2_s": {"300 K": 23, "600 K": 56, "900 K": 94}, "doping_at_that_power_factor_per_cm3": {"300 K": 2e+20, "600 K": 6e+20, "900 K": 1e+21}, "seebeck_coefficient_at_that_power_factor_microvolt_per_K": {"300 K": -149, "600 K": -142, "900 K": -140}, "gap_of_these_bands_eV": 0.15}, "ground_state": {"method": "r²SCAN", "program": "dft", "energy_above_hull_meV_per_atom": 0, "magnetic_order": "none"}, "notes_on_the_results": {"notes": ["The undoped crystal's own electrons and holes change the coefficient by 10 μV/K or more up to 10¹⁹ per cm³ at 300 K, up to 10²⁰ at 600 K and up to 10²⁰ at 900 K, and the second set's often at heavier doping and lower temperature too. Those values hang on the gap, and on giving electrons and holes the same relaxation time. HSE06 gives these bands a gap of 0.09 eV.", "The bands have a gap of 0.15 eV, against a gap of 0.21 eV without spin–orbit coupling. A narrow gap or an overlap can change much with the method, and these results with it.", "Within 0.3 eV of their bottom, the conduction bands have minima at X (3 valleys). Valleys with a barrier of under 15 meV between them count as one.", "The undoped values hang on the gap, and the coefficient above all on the assumption that electrons and holes have the same relaxation time. At 600 and 900 K the two sets disagree even in its sign, so the bands alone don't settle it.", "The highest power factor is sought among the dopings of 10¹⁷ to 10²¹ per cm³ that give the coefficient the carriers' own sign, and leave the Fermi level within 0.5 eV of the gap. At 900 K it is still rising at one of those limits."]}, "run_times": {"this_property": ["r²SCAN+SOC single point with band energies, 4 runs (3 atoms, 7×7×7 k-mesh): from 15 s (bands at 10 k-points) to 33 s (bands at 98 k-points) on 4 vCPUs (Intel Xeon), summing to 1.7 min.", "BoltzTraP2, band interpolation and Boltzmann transport (3 atoms, 10 bands, 208 irreducible k-points): 23 s on 4 vCPUs (AMD EPYC).", "BoltzTraP2, band interpolation and search for valleys (3 atoms, 10 bands, 208 irreducible k-points): 25 s on 4 vCPUs (AMD EPYC).", "Together these used 9.9 vCPU-minutes."]}}